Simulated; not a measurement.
{"formula": "Y4GaI5", "space_group": "C2/m", "property": "electric field gradients and quadrupole couplings", "method": {"name": "r²SCAN+rVV10", "program": "dft", "known_error": "In our tests on 74 crystals, 83 quadrupole couplings of various elements lay typically 10% from the measured ones, and within 25% four times in five, though small ones can be far off."}, "notes": ["The gradients are for atoms at rest. Vzz is the tensor's principal value of largest size. A coupling is the size of eQVzz/h, for the isotope's tabulated quadrupole moment Q (Stone, IAEA, INDC(NDS)-0833, 2021). A site's number counts its element's sites in the structure's order.", "Spin–orbit coupling is left out, which can move the gradients at and beside I. In our tests it moved some heavy elements' by next to nothing, and Bi's in Bi₂Se₃ by over half."], "caution": "Some of these results are doubtful; see the notes after them.", "values": {"sites": {"Y1": {"Vzz_1e21_V_per_m2": -4.34, "asymmetry": 0.08}, "Y2": {"Vzz_1e21_V_per_m2": 5.52, "asymmetry": 0.49}, "Ga": {"Vzz_1e21_V_per_m2": -1.1, "asymmetry": 0.64, "isotope": "69Ga", "quadrupole_coupling_size_MHz": 4.54, "highest_NQR_line_MHz": 2.42}, "I1": {"Vzz_1e21_V_per_m2": -23.2, "asymmetry": 0.11, "Vzz_axis": "at 88° to its shortest bond (to Y)", "isotope": "127I", "quadrupole_coupling_size_MHz": 385, "highest_NQR_line_MHz": 115}, "I2": {"Vzz_1e21_V_per_m2": 7.91, "asymmetry": 0.31, "Vzz_axis": "towards a neighbouring Y", "isotope": "127I", "quadrupole_coupling_size_MHz": 132, "highest_NQR_line_MHz": 38.8}, "I3": {"Vzz_1e21_V_per_m2": 3.46, "asymmetry": 0.62, "Vzz_axis": "at 43° to its shortest bond (to Y)", "isotope": "127I", "quadrupole_coupling_size_MHz": 57.6, "highest_NQR_line_MHz": 16.2}}}, "structure": {"cell": {"a": 18.887, "b": 4.201, "c": 8.666, "beta": 102.89}, "sites": [["Y", "4i", 0.1488, 0, 0.0763], ["Y", "4i", 0.4992, 0, 0.7839], ["Ga", "2a", 0, 0, 0], ["I", "2c", 0, 0, 0.5], ["I", "4i", 0.3273, 0, 0.1757], ["I", "4i", 0.3305, 0, 0.6561]], "relaxed_in": "r²SCAN+rVV10", "starting_structure": "a calculated one from the Alexandria database"}, "ground_state": {"method": "r²SCAN+rVV10", "program": "dft", "energy_above_hull_meV_per_atom": 4, "magnetic_order": "none"}, "notes_on_the_results": {"notes": ["By Löwdin's projections, I1's p orbital along the axis of Vzz holds 1.89 electrons, and the two across it 1.73 each on average; I2's p orbital along the axis of Vzz holds 1.72 electrons, and the two across it 1.77 each on average; I3's p orbital along the axis of Vzz holds 1.75 electrons, and the two across it 1.76 each on average. These counts move charge from anions to cations, so they compare only between sites with like neighbours, and to about 0.03 electron. In our tests an imbalance of under 0.2 electron followed the gradient poorly.", "At Y1, Y2 and Ga, a coarser mesh of k-points may change the gradient by up to a quarter, or by 0.04 × 10²¹ V/m² where it is small."]}, "run_times": {"this_property": ["r²SCAN+rVV10 single point with electric field gradients, 2 runs (10 atoms): 15 s (648 k-points) and 65 s (1,280 k-points) on 16 vCPUs.", "r²SCAN+rVV10 single point (10 atoms, 288 k-points): 34 s on 16 vCPUs (Intel Xeon).", "Together these used 30 vCPU-minutes."]}}